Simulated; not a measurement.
{"film": "amorphous In–Ga–Zn oxide (In:Ga:Zn = 3:1:2)", "defect": "an oxygen vacancy", "series": "Oxygen vacancies in amorphous In–Ga–Zn oxide (In:Ga:Zn = 3:1:2), from site to site", "method": "Plane-wave PAW DFT in our DFT code, at the one k-point (¼, ¼, ¼) and at the film's own fixed lattice. r²SCAN found the structures, with the middle of a smooth cutoff at 330 eV in the searches and then at 540 eV. HSE06, DD-PBE0 and HISS are single points at those structures, at 510 eV. DD-PBE0 has 1/ε∞ = 0.26 of exact exchange, by the film's calculated ε∞, and HISS is a double range-separated hybrid. An even number of electrons was relaxed without spin, and then tested for a lower magnetic state in r²SCAN, but in the hybrids only at saddles with a narrow gap. \"HSE06, relaxed\" is no single point, but has each structure converged again in HSE06. At each charge DFT relaxed starting structures about the site, and for a full shell that stayed there a learned potential proposed more. The lowest form at the site was taken, which needn't be the lowest in the cell. Where hops were searched, it then settled, step by step, into any lower minimum that it reaches with its electrons kept, either over less than 0.2 eV or, if that minimum is no hop away, by a way no higher than its lowest hop. Values are for the settled form unless they say otherwise. A vacancy lies at that O site of the perfect film which is left over when all O are matched to those by the least movement, so it can move while trapped electrons stay on some of the same metals. An ionised one often settles at another site, and its main level then includes that move. Annealing, which wasn't done, would let an ionised one find lower sites and the glass close up further about it, and so raise its levels. A formation energy has the Fermi level at the conduction edge, counts O from ½O₂ and H from ½H₂ at rest, and has Kumagai and Oba's correction for a charge's images. A level (q/q′) is the Fermi level at which those charges tie. Levels are counted from the same method's conduction edge in the perfect cell, with its atoms at rest, so a negative one is in the gap and a positive one in the band. That edge is at Γ, from a 2×2×2 mesh. Electrons that spread over more than a quarter of the atoms are the band's, and give no value. Atoms' shares and charges, lengths and harmonic wavenumbers are r²SCAN's. A free energy adds the ideal gas and three modes for each atom that comes or goes, and no other change in the film's vibrations or edges. To see whether the glass itself had relaxed, each full shell's form was undone, with any missing O put back in the best of up to 25 holes. A form one hop away wasn't, and may include such a gain. It's the end of one of the lowest few hops, and others may end lower. In, Ga and Zn count as bonded to O within 2.65, 2.35 and 2.5 Å, and to H within 2.45, 2.2 and 2.25. A bond to O is broken or made if it passes that by 0.15 Å on both sides. Coordinates are in Å from the O, the vacant site, the H or the middle of two H.", "film's_making": "The film is modelled by 7 cubic, periodic and stoichiometric cells of 168 atoms, with no surface and no hydrogen of their own. A learned potential cooled each from a melt, at 10 K/ps from 1,900 to 700 K, at no pressure. 1 more of this film's cells was dropped for beginning to crystallise. r²SCAN relaxed the cells to zero pressure, though a cube keeps a shear stress of about 1 GPa, and aged them: it put a vacancy (neutral, and +2) or a proton at each O, or a hydride beside each metal atom, relaxed, undid that and relaxed again, and kept any form that was over 0.04 eV lower with no O–O or metal–metal bond. A wider search can still find lower ones. A sputtered or ALD film isn't made so, and its structure may differ.", "known_errors": "At 34 sites r²SCAN's search was repeated with twice the effort and another seed. Of their 60 forms, 49 kept their energy within 0.05 eV. Seven came out lower, by up to 0.4 eV (about 30% of r²SCAN's gap), and four higher, by up to 0.75. Forms in five compositions were relaxed again in cells eight times as large, in r²SCAN at the lower cutoff and with no new search. Some bare vacancies then gave their electrons to the band, and fell by 0.4 to 1.5 eV (30% of r²SCAN's gap or more), so the small cell can hold forms that a film wouldn't. They were all three neutral ones whose filled level lay within 0.3 eV of the conduction edge, three of 13 from there to 0.7, and seven of nine at +1 within 0.6, but none of 13 deeper forms. With electrons kept at the defect, 39 levels moved by 0.05 eV (root mean square; 4% of that gap), and 81 formation energies by 0.06, but 20 others, in which more than five atoms move over 0.5 Å, by 0.18 (15%). At the same structures, 16 r²SCAN levels differed in VASP by 0.04 eV, and 40 formation energies by 0.07 (root mean squares; 3 and 5% of the gap). From each method's conduction edge, 29 levels lay on average 0.57 eV higher in r²SCAN than in the RPA with G₀W₀'s edge, and 0.40 higher in HSE06 (19 and 14% of G₀W₀'s gap). DD-PBE0's and HISS's differed from the RPA's by 2 and 5% of it (root mean squares), though their gaps are 17% wider. Where the ionised vacancy barely stays at its site, how far it settles depends on the search. ", "lab_check": "We found no measured thermodynamic level or formation energy of this defect in an amorphous film, so those and their trends with composition are unchecked. In crystalline ZnO, each method makes the vacancy deep, with no stable +1 charge, as is observed. Its filled level's depth there was 32% (1.0 eV) less than its absorption peak's energy in HSE06, which misses our bar of 0.8 eV, and 9 to 11% less in DD-PBE0 and HISS. With no bar set, 53 neutral vacancies' filled levels in amorphous InGaZnO₄ were compared with the mean optical depths of states in two sorts of transistor, which were put down to vacancies only by comparison with DFT. On average HSE06's were 17 and 31% too shallow, DD-PBE0's 36 and 13% too deep, and HISS's within 15%. HSE06's gap of amorphous InGaZnO₄ is 21% under measured ones, and DD-PBE0's and HISS's are 8 to 9% over.", "cell": {"atoms": "In36 Ga12 Zn24 O96", "side_Å": 12.86, "film's_density_g/cm³": 6.19}, "site": "cell 6, site 90 (In3), an O that was chosen at random, apart from its cell's others", "that_O_in_the_perfect_film": {"its_metals_(and_how_many_O_each_has)": "In at 2.09 Å (5 O), In at 2.10 Å (5 O), In at 2.15 Å (5 O)", "Bader_charge_e": -1.26, "electron's_potential_energy_over_the_mean_at_O_eV": 0.07, "atoms_within_3.5_Å_xyz": "O 0.00 0.00 0.00; In 0.16 2.01 0.52; In 1.64 -1.23 -0.41; In -1.60 0.37 -1.39; O -2.28 -1.58 -0.76; O -1.79 2.26 -0.60; O 1.17 2.40 -1.30; O 3.22 0.18 -0.24; O -0.50 0.62 -3.21; O 2.18 -0.78 -2.49; O 0.82 -3.06 -1.27; Zn 1.62 1.17 -2.86"}, "cell's_gap_eV": {"r²SCAN": 1.11, "HSE06": 2.2, "DD-PBE0": 2.98, "HISS": 3.09, "HSE06, relaxed": 2.25}, "calculated_static_permittivity_in_the_correction": 13.9, "charges": [{"charge": "+2", "starting_structures": "26, of which 5 went to another place or bonding", "film's_change": {"furthest_move": "O by 1.34 Å", "move_over_0.5_Å": "3 O, 1 In and 1 Zn", "bonds_broken": "4 In–O and 1 Zn–O", "bonds_made": "3 In–O and 2 Zn–O"}, "atoms_within_3.5_Å_xyz": "O -1.79 1.67 0.09; In 0.05 2.44 0.53; In -1.84 0.69 -1.68; O -2.13 -1.38 -0.76; O 1.09 2.28 -1.30; O 2.99 0.25 -0.12; In 2.47 -1.62 -0.67; O -0.36 0.41 -3.11; Zn -0.91 -2.84 -1.24; Zn 1.58 1.07 -2.86; O 1.02 -3.06 -1.34", "formation_energy_eV": {"r²SCAN": 2.67, "HSE06": 2.66, "DD-PBE0": 3.34, "HISS": 3.55, "HSE06, relaxed": 2.7}, "of_which_the_images'_correction_in_r²SCAN_eV": 0.23, "a_lower_form_one_hop_away": {"hop": "the vacancy moves", "barrier_in_r²SCAN_eV": 0.94, "formation_energy_eV": {"r²SCAN": 1.68, "HSE06": 1.69, "DD-PBE0": 2.38, "HISS": 2.59, "HSE06, relaxed": 1.73}}}, {"charge": "+1", "starting_structures": "5, of which 2 gave electrons to the conduction band", "trapped_electrons": {"of_the_highest_filled_level": "In with 4 O has 31% (and gains 0.45 e), In with 4 O has 7% (and gains 0.15 e)", "closest_of_those_metals": "In–In at 3.13 Å, against 3.07 in the perfect film"}, "film's_change": {"furthest_move": "In by 0.90 Å", "move_over_0.5_Å": "1 In", "bonds_broken": "1 In–O and 1 Zn–O", "bonds_made": "1 In–O"}, "trapped_electrons'_Kohn–Sham_level_eV": {"r²SCAN": -0.39, "HSE06": -0.84, "DD-PBE0": -1.56, "HISS": -1.33, "HSE06, relaxed": -0.88}, "formation_energy_eV": {"r²SCAN": 3.72, "HSE06": 3.78, "DD-PBE0": 4.15, "HISS": 4.52, "HSE06, relaxed": 3.8}, "of_which_the_images'_correction_in_r²SCAN_eV": 0.09}, {"charge": "0", "starting_structures": "26, of which 1 gave electrons to the conduction band", "trapped_electrons": {"of_the_highest_filled_level": "In with 4 O has 19% (and gains 0.61 e), In with 4 O has 17% (and gains 0.46 e)", "closest_of_those_metals": "In–In at 3.30 Å, against 3.69 in the perfect film"}, "film's_change": {"furthest_move": "O by 0.32 Å", "bonds_broken": "1 Zn–O"}, "atoms_within_3.5_Å_xyz": "In 0.21 1.77 0.54; In 1.52 -1.13 -0.32; In -1.69 0.41 -1.45; O -2.07 -1.47 -0.56; O 1.15 2.37 -1.28; O -1.82 2.26 -0.62; O 3.21 0.19 -0.21; O -0.52 0.63 -3.21; O 2.14 -0.76 -2.43; O 0.83 -3.03 -1.22; Zn 1.63 1.18 -2.86; Zn -1.12 -3.05 -1.28", "trapped_electrons'_Kohn–Sham_level_eV": {"r²SCAN": -0.78, "HSE06": -1.32, "DD-PBE0": -2.03, "HISS": -1.81, "HSE06, relaxed": -1.37}, "formation_energy_eV": {"r²SCAN": 3.63, "HSE06": 3.45, "DD-PBE0": 3.49, "HISS": 3.88, "HSE06, relaxed": 3.45}}], "level_(+2/0)_from_the_conduction_edge_eV": {"r²SCAN": 0.48, "HSE06": 0.39, "DD-PBE0": 0.07, "HISS": 0.16, "HSE06, relaxed": 0.37}, "that_level_with_the_lower_forms_one_hop_away_eV": {"r²SCAN": 0.97, "HSE06": 0.88, "DD-PBE0": 0.55, "HISS": 0.64, "HSE06, relaxed": 0.86}, "stable_charge_at_the_conduction_edge,_before_any_hop": {"r²SCAN": "+2", "HSE06": "+2", "DD-PBE0": "+2", "HISS": "+2", "HSE06, relaxed": "+2"}, "those_methods_agree_on_it": true, "levels_with_every_charge_at_the_chosen_site_eV": {"(+2/+1)": {"r²SCAN": 1.05, "HSE06": 1.12, "DD-PBE0": 0.8, "HISS": 0.97, "HSE06, relaxed": 1.1}, "(+1/0)": {"r²SCAN": -0.09, "HSE06": -0.33, "DD-PBE0": -0.66, "HISS": -0.64, "HSE06, relaxed": -0.35}}, "correlation_energy_U_there,_the_second_electron's_level_less_the_first's_eV": {"r²SCAN": -1.15, "HSE06": -1.45, "DD-PBE0": -1.47, "HISS": -1.6, "HSE06, relaxed": -1.46}, "notes": ["At charge +1, in r²SCAN, the highest filled level lies over the conduction edge or within 0.6 eV of it, so in a larger cell the band may take its electrons."], "note_on_the_runs": "A run of rough relaxations has up to four, with the time of all and the steps of the longest.", "run_times": ["rough r²SCAN relaxations of a search, in our DFT code, 26 runs (167 to 168 atoms): 51 to 528 s each on 8 vCPUs (AMD EPYC).", "relaxations with a learned potential, and not DFT, 2 runs (167 atoms): 6 to 7 s each on one shared H100.", "r²SCAN relaxation and single point, in our DFT code, 4 runs (167 to 168 atoms): 195 to 476 s each on 8 vCPUs (AMD EPYC).", "single points in HSE06, DD-PBE0, HISS, with the search for lower states, in our DFT code, 4 runs (167 to 168 atoms): 40 to 102 s each on one H200.", "HSE06 relaxation and single point, in our DFT code, 4 runs (167 to 168 atoms): 32 to 43 s each on one H200.", "rough r²SCAN relaxations of a search, in our DFT code, 2 runs (167 atoms): 195 to 240 s each on 4 vCPUs (AMD EPYC, Intel Xeon).", "the molecule O₂ in each method, in our DFT code (2 atoms): 46 s on one H200.", "r²SCAN force constants by finite differences, in our DFT code (168 atoms): 251 s on 8 vCPUs (AMD EPYC).", "single points in r²SCAN, HSE06, DD-PBE0, HISS, with the search for lower states, in our DFT code (168 atoms): 137 s on one H200.", "single points in HSE06, with the search for lower states, in our DFT code (168 atoms): 41 s on one H200."]}